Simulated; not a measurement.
{"formula": "MnV(PO4)2F2", "space_group": "P-1", "property": "phonon spectrum", "method": {"name": "harmonic phonons by finite displacements in r²SCAN+U", "program": "The DFT code for the forces and phonopy 4.13 for the dynamical matrices, with our own scripts for the force constants, their interpolation and the sums", "known_error": "In our tests of r²SCAN on magnetic insulators, mostly with a U, the highest optical frequency at Γ, without any longitudinal shift, was typically 1% from the measured one and at worst 35% (17 crystals), and the entropy, which lacks the spins' part, up to 22% too low (4). Those tests had phonopy's usual interpolation, and not this one, which hasn't been tested against measurement. It's least sure for the softest sound waves, which it can make too stiff or too soft, and so for the displacements, above all in layers, chains or molecules."}, "notes": ["The force constants are from frozen waves at 8 distinct wavevectors, on a superlattice that is at least 10 Å across. One further wave was calculated apart, and the interpolation doesn't use it.", "The LO–TO splitting is from Born charges and ε∞ found by perturbation theory with PBEsol+U, on the crystal as relaxed in PBEsol+U, with a U of 3.9 eV on Mn and 2.4 eV on V, so the longitudinal modes and the highest frequency are less sure than the rest.", "The optical frequencies at Γ are without the shift of the longitudinal modes.", "The sums over the modes are given whether or not the crystal survives to each temperature, and leave out anharmonicity, thermal expansion and the spins' part.", "An instability between the calculated wavevectors could be missed, as could a weak one to a uniform strain.", "The Debye temperature is that of a Debye spectrum with the same mean frequency, and can lie far from the usual one, which rests on the sound waves.", "Wavevectors q are in the reciprocal axes of the conventional cell.", "The remaining notes are on the crystal's structure and ground state.", "In our tests on oxides, the gap in r²SCAN with a U missed measured ones by 0.5 eV on average, and was about as often too wide as too narrow.", "r²SCAN+U can choose the wrong magnetic order, or give one to a crystal that really has none."], "values": {"has_imaginary_modes": false, "highest_frequency_cm-1": 1212, "optical_frequencies_at_gamma_cm-1": [115, 124, 134, 153, 155, 190, 207, 219, 230, 250, 262, 280, 289, 300, 321, 327, 373, 390, 397, 413, 438, 446, 478, 513, 548, 563, 587, 594, 607, 611, 654, 860, 881, 965, 1050, 1058, 1073, 1076, 1121], "highest_longitudinal_frequency_at_gamma_cm-1": 1191, "frequencies_at_zone_boundary_cm-1": {"q = (1/2, 0, 1/2)": [54, 88, 102, 118, 130, 148, 162, 183, 209, 213, 222, 237, 258, 264, 285, 289, 309, 337, 337, 344, 389, 393, 434, 447, 452, 485, 515, 536, 574, 579, 583, 624, 634, 667, 888, 958, 1000, 1066, 1073, 1074, 1093, 1120], "q = (0, 1/2, 1/2)": [60, 83, 112, 114, 135, 140, 173, 176, 201, 227, 237, 240, 247, 264, 267, 282, 288, 309, 317, 367, 388, 402, 413, 434, 464, 506, 521, 546, 560, 578, 588, 598, 647, 653, 861, 880, 977, 1042, 1059, 1088, 1090, 1212], "q = (0, 0, 1/2)": [69, 77, 103, 105, 126, 137, 147, 167, 174, 210, 217, 232, 243, 271, 275, 288, 297, 311, 344, 384, 414, 426, 432, 444, 456, 465, 521, 525, 557, 595, 612, 615, 621, 654, 862, 880, 1031, 1052, 1074, 1075, 1120, 1121], "q = (0, 1/2, 0)": [73, 98, 106, 113, 115, 158, 171, 197, 216, 225, 240, 242, 250, 263, 271, 282, 283, 299, 331, 364, 375, 407, 420, 429, 466, 470, 519, 530, 572, 594, 616, 625, 630, 642, 860, 881, 959, 1048, 1054, 1082, 1100, 1201], "q = (1/2, 1/2, 0)": [74, 110, 131, 143, 157, 164, 166, 191, 224, 230, 238, 250, 258, 266, 274, 285, 287, 320, 343, 344, 379, 398, 412, 443, 471, 481, 511, 537, 587, 587, 592, 609, 623, 662, 891, 951, 966, 1037, 1051, 1091, 1094, 1187], "q = (1/2, 0, 0)": [75, 104, 107, 119, 150, 159, 163, 176, 198, 213, 217, 228, 255, 282, 282, 294, 323, 341, 345, 377, 385, 391, 418, 428, 450, 471, 519, 547, 560, 578, 598, 636, 640, 661, 889, 974, 1011, 1044, 1071, 1076, 1098, 1110], "q = (1/2, 1/2, 1/2)": [98, 112, 131, 134, 153, 168, 188, 203, 205, 229, 237, 249, 252, 272, 284, 287, 297, 318, 337, 370, 372, 382, 393, 431, 463, 480, 525, 553, 566, 588, 606, 608, 633, 657, 890, 945, 969, 1039, 1050, 1089, 1097, 1180]}, "dispersion_cm-1": {"(ζ, 0, 0)": {"ζ = 0": [0, 0, 0, 115, 124, 134, 155, 155, 190, 207, 226, 239, 262, 275, 289, 299, 320, 327, 372, 382, 390, 413, 421, 438, 458, 492, 513, 548, 574, 594, 604, 607, 614, 661, 881, 964, 1042, 1050, 1067, 1073, 1076, 1121], "ζ = 1/4*": [52, 59, 97, 122, 130, 153, 167, 178, 194, 208, 222, 251, 266, 267, 289, 292, 296, 335, 354, 378, 392, 411, 417, 440, 450, 476, 517, 540, 569, 585, 596, 619, 634, 668, 884, 969, 1021, 1049, 1072, 1075, 1082, 1121], "ζ = 1/2": [75, 104, 107, 119, 150, 159, 163, 176, 198, 213, 217, 228, 255, 282, 282, 294, 323, 341, 345, 377, 385, 391, 418, 428, 450, 471, 519, 547, 560, 578, 598, 636, 640, 661, 889, 974, 1011, 1044, 1071, 1076, 1098, 1110]}, "(0, ζ, 0)": {"ζ = 0": [0, 0, 0, 115, 124, 134, 155, 159, 194, 207, 224, 233, 250, 262, 281, 289, 303, 327, 332, 382, 390, 399, 413, 438, 447, 504, 513, 548, 563, 594, 607, 611, 623, 654, 861, 881, 966, 1050, 1058, 1076, 1121, 1180], "ζ = 1/4*": [49, 64, 88, 114, 124, 152, 165, 178, 191, 224, 231, 233, 248, 266, 273, 290, 296, 305, 338, 362, 392, 407, 415, 428, 455, 489, 520, 535, 565, 597, 603, 619, 632, 648, 861, 880, 962, 1049, 1058, 1083, 1103, 1194], "ζ = 1/2": [73, 98, 106, 113, 115, 158, 171, 197, 216, 225, 240, 242, 250, 263, 271, 282, 283, 299, 331, 364, 375, 407, 420, 429, 466, 470, 519, 530, 572, 594, 616, 625, 630, 642, 860, 881, 959, 1048, 1054, 1082, 1100, 1201]}, "(0, 0, ζ)": {"ζ = 0": [0, 0, 0, 115, 124, 134, 155, 156, 194, 207, 220, 244, 250, 262, 285, 289, 300, 327, 328, 390, 395, 413, 433, 438, 450, 486, 513, 548, 564, 594, 607, 609, 614, 661, 861, 881, 1033, 1050, 1073, 1076, 1117, 1121], "ζ = 1/4*": [38, 54, 69, 117, 124, 134, 151, 161, 185, 209, 223, 237, 247, 265, 278, 287, 306, 310, 339, 387, 407, 416, 431, 444, 449, 479, 516, 538, 559, 597, 605, 614, 617, 659, 862, 880, 1032, 1051, 1074, 1075, 1118, 1121], "ζ = 1/2": [69, 77, 103, 105, 126, 137, 147, 167, 174, 210, 217, 232, 243, 271, 275, 288, 297, 311, 344, 384, 414, 426, 432, 444, 456, 465, 521, 525, 557, 595, 612, 615, 621, 654, 862, 880, 1031, 1052, 1074, 1075, 1120, 1121]}}, "density_of_states": {"bin_width_cm-1": 100, "percent_of_modes": [4, 16, 19, 12, 11, 11, 8, 0, 3, 3, 9, 3, 0]}, "mean_frequency_cm-1": 473, "mean_frequency_by_element_cm-1": {"Mn": 275, "V": 360, "P": 620, "O": 515, "F": 315}, "debye_temperature_of_the_mean_frequency_K": 908, "widest_gap_cm-1": 186, "branch_groups": [{"branches": 34, "range_cm-1": [0, 674], "kinetic_energy_percent": {"O": 54, "F": 18, "P": 11}}, {"branches": 8, "range_cm-1": [860, 1212], "kinetic_energy_percent": {"O": 72, "P": 27}}], "zero_point_energy_meV_per_atom": 88.0, "vibrational_free_energy_meV_per_atom": {"50 K": 88, "100 K": 87, "200 K": 80, "298 K": 66, "600 K": -6, "1000 K": -154}, "vibrational_entropy_J_per_K_mol_atoms": {"50 K": 0.9, "100 K": 3.6, "200 K": 10.1, "298 K": 15.9, "600 K": 29.5, "1000 K": 41.2}, "isochoric_heat_capacity_J_per_K_mol_atoms": {"50 K": 2.0, "100 K": 6.2, "200 K": 12.7, "298 K": 16.6, "600 K": 21.8, "1000 K": 23.7}, "isochoric_specific_heat_at_298_K_J_per_g_K": 0.697, "mean_on_site_force_constant_N_per_m": {"Mn": 333, "V": 519, "P": 927, "O": 350, "F": 141}, "rms_displacement_along_one_axis_at_298_K_Å": {"Mn": 0.076, "V": 0.074, "P": 0.072, "O": 0.095, "F": 0.103}, "rms_displacement_along_one_axis_at_0_K_Å": {"Mn": 0.04, "V": 0.039, "P": 0.04, "O": 0.058, "F": 0.062}, "rms_displacement_by_axis_at_298_K_Å": {"Mn": {"a": 0.087, "b": 0.064, "c": 0.072}, "V": {"a": 0.065, "b": 0.086, "c": 0.072}, "P": {"a": 0.071, "b": 0.066, "c": 0.069}, "O": {"a": 0.09, "b": 0.09, "c": 0.095}, "F": {"a": 0.104, "b": 0.115, "c": 0.107}}}, "structure": {"cell": {"a": 5.041, "b": 5.091, "c": 7.235, "alpha": 109.17, "beta": 106.01, "gamma": 93.11}, "sites": [["Mn", "1a", 0, 0, 0], ["V", "1h", 0.5, 0.5, 0.5], ["P", "2i", 0.0772, 0.3747, 0.7471], ["O", "2i", 0.1463, 0.1391, 0.8281], ["O", "2i", 0.156, 0.6645, 0.9146], ["O", "2i", 0.2418, 0.3602, 0.5925], ["O", "2i", 0.2376, 0.6823, 0.3774], ["F", "2i", 0.3843, 0.1936, 0.263]], "relaxed_in": "r²SCAN+U (U = 1.7 eV on Mn and 1 eV on V)", "starting_structure": "a calculated one from the Materials Project"}, "ground_state": {"method": "r²SCAN+U", "program": "dft", "energy_above_hull_meV_per_atom": 18, "magnetic_order": "antiferromagnetic"}, "notes_on_the_results": {"notes": ["For the interpolation, each force constant, apart from the dipoles' part, which is summed by Ewald's method, is shared among its pair's periodic images, with weights that fall as the seventh power of their distance, and the shares are then adjusted to meet Born and Huang's conditions of rotational invariance and zero stress. That leaves the modes at the superlattice's own wavevectors as they were calculated.", "Calculated apart, the lowest mode is 32 cm⁻¹ at q = (1/6, 0, 0), where the interpolation gives 33.", "The zone's boundary is listed only where a wave doubles the cell. The softest mode there has 39% of its kinetic energy on O, 27% on Mn and 16% on V.", "The forces are those of its calculated antiferromagnetic order at 0 K.", "The dispersion's lines are in the reciprocal axes of the conventional cell, and run from Γ up to the wave that doubles the primitive cell. A point with * is interpolated, which is least sure for the lowest branches, and can make a real mode imaginary, or an imaginary one real. At ζ = 0 the longitudinal modes have their shift for that direction."]}, "run_times": {"this_property": ["r²SCAN+U single point, 232 runs (spin-polarised): from 19 s (28 atoms, 72 k-points) to 6.5 min (168 atoms, 12 k-points) on 16 vCPUs, summing to 5.2 h.", "PBEsol+U single point, 3 runs (28 atoms, spin-polarised): from 12 s (32 k-points) to 24 s (120 k-points) on 16 vCPUs (AMD EPYC), summing to 49 s.", "PBEsol+U search for the lowest filling of the orbitals (28 atoms, 9 k-points, spin-polarised, light settings): 17 s on 4 vCPUs (AMD EPYC).", "PBEsol+U relaxation (28 atoms, 32 k-points, spin-polarised, 7 steps): 25 s on 16 vCPUs (AMD EPYC).", "PBEsol+U single point with band energies, 2 runs (28 atoms, 120 k-points, spin-polarised): 24 s (bands at 103 k-points) and 43 s (bands at 67 k-points) on 16 vCPUs (AMD EPYC).", "PBEsol+U DFPT permittivity and Born charges with their ground state (28 atoms, 72 k-points, further k-points of its own for the field's response, spin-polarised): 2.7 min on 16 vCPUs (AMD EPYC).", "phonopy, phonon spectrum and thermal properties from given force constants (14 atoms): 8 s on 4 vCPUs (AMD EPYC).", "phonopy, phonon spectrum and thermal properties from given force constants (14 atoms): 69 s on 1 vCPU (Intel Xeon).", "phonopy, phonon density of states from given force constants (14 atoms): 28 s on 1 vCPU (Intel Xeon).", "phonopy, phonon dispersion from given force constants (14 atoms): 1 s on 1 vCPU (Intel Xeon).", "Together these used 84 vCPU-hours."]}}